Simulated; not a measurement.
{"formula": "CuMg2F6", "space_group": "P4_2/mnm", "property": "band gap", "method": {"name": "HSE06, without phonons or spin–orbit coupling", "program": "dft", "known_error": "In our tests on 44 magnetic insulators of 3d metals, HSE06 missed the measured gap, mostly an edge of absorption, by 0.7 eV on average, and was usually too wide."}, "notes": ["Whether the gap is direct is judged in the zone of the magnetic cell, which is twice as large as the crystal's primitive cell and folds its bands.", "Excitations within a partly filled d shell can absorb light far below this gap.", "The remaining notes are on the crystal's structure and ground state.", "r²SCAN can choose the wrong magnetic order, or give one to a crystal that really has none."], "caution": "The crystal's structure or ground state is in some doubt; see the notes after the results.", "structure": {"cell": {"a": 4.581, "c": 9.387}, "sites": [["Cu", "2a", 0, 0, 0], ["Mg", "4e", 0, 0, 0.3317], ["F", "4f", 0.2982, 0.2982, 0], ["F", "8j", 0.2996, 0.2996, 0.3282]], "relaxed_in": "r²SCAN", "starting_structure": "a calculated one from the Alexandria database"}, "values": {"band_gap_eV": 4.51, "gap_type": "direct", "least_direct_gap_eV": 4.51, "sizes_of_the_largest_moments_within_atomic_spheres_μB": {"Cu": 0.85}}, "ground_state": {"method": "r²SCAN", "program": "dft", "energy_above_hull_meV_per_atom": 25, "band_gap_eV": 1.11, "magnetic_order": "antiferromagnetic"}, "notes_on_the_results": {"notes": ["The remaining notes are on the crystal's structure and ground state.", "Learned potentials relaxed some other structures of this formula and put them higher, and DFT didn't calculate them, so one may still be lower."]}, "run_times": {"this_property": ["HSE06 single point with band energies (36 atoms, 45 k-points, bands at 8 k-points, spin-polarised): 1.8 min on 32 vCPUs (AMD EPYC)."]}}